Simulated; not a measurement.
{"defect": "Si in place of Ga", "place": "0.3 Å into the amorphous InGa₃Zn₂O₈ from interface 1, amorphous InGa₃Zn₂O₈ under amorphous Al₂O₃", "stack": "amorphous Al₂O₃ on amorphous InGa₃Zn₂O₈", "series": ["an impurity on one Ga site of amorphous InGa₃Zn₂O₈ (at atom Ga14) in a stack of amorphous Al₂O₃ on amorphous InGa₃Zn₂O₈, by its element"], "model": "The clean cell has 270 atoms and is 11.0 × 11.0 Å in the plane. It repeats 14 Å of amorphous InGa₃Zn₂O₈ and 11 Å of amorphous Al₂O₃, with no vacuum. The periodic stack has 14 Å of amorphous InGa₃Zn₂O₈ and 11 Å of amorphous Al₂O₃, with two abrupt interfaces and no hydrogen. Both glasses were melted and quenched together, with walls to keep their cations from mixing, on the learned potential NEP89, and then annealed on the learned potential PET-MAD, while a restraint kept the layers from polarising along the normal. This one was chosen from 8 that r²SCAN relaxed, by their energies, gaps, built-in fields and odd coordinations. It was quenched as InGaZnO₄, and Ga then replaced half of the In, evenly in depth and on the sites with fewer neighbours. r²SCAN aged it by keeping whichever of 1022 local disturbances lowered it, and relaxed its atoms and its period at a fixed area. The glass rearranged on that replacement, with atoms moving by up to 2.2 Å, so a site may have other neighbours than in the InGaZnO₄ stack. It is one model of many possible local structures.", "method": "Plane-wave PAW DFT in our DFT code, with waves that fade out about a cutoff of 510 eV and end at 561, the one k-point (¼, ¼, ¼) and 0.01 eV of Gaussian smearing. The meta-GGA r²SCAN and the screened hybrid HSE06 each relaxed all the atoms, at a fixed lattice. The learned potential PET-MAD, which knows no charge, relaxed 48 starts near this site and proposed 22 forms. Rough neutral single points, and then the relaxed states' orbitals, suggested which charges could be stable with the Fermi level between about 0.0 and 4.5 eV on HSE06's scale below. No charge past ±4 was tried, nor past ±2 in a cell that differs from the clean one only by an O atom or an added H. r²SCAN relaxed the likeliest forms, and some that were built by rule, with the charge +1 or 0. In each charge that it held, it also relaxed any new form among the lowest two that another learned potential found from those forms and 32 or more distortions. That search had two rounds, whose starts and forms are counted together, repeats included. The second had more and other distortions, and handed up to twice as many forms to r²SCAN. HSE06 relaxed the lowest of them and further starts, with the charge +1 or 0. Each charge's lowest state was then solved again, in every functional, with a free spin and a search for lower electronic states. A charge counts only if it stays at the defect. Its periodic images are removed by this study's own solution of Komsa and Pasquarello's model, with a Gaussian charge and a fitted dipole between layers of calculated permittivity, lined up at the far atoms. As a check, HSE06 relaxed each state again in a cell of twice the area, without that search. A layer's band edges are calculated apart, in the same functional on a k-mesh, and lined up by the potential at its inner atoms. They are the bulk material's, and lack a thin layer's confinement, though a monolayer's are those of the lone sheet. A crystal's have r²SCAN's shift from spin–orbit coupling, which nothing else has, and a glass's lie in the tails of its bands. No energy has vibrations or temperature.", "known_errors": "Against 10 measured levels of dangling bonds at Si and SiC under SiO₂, HSE06 was 0.58 eV off on average (28% of the gap). That failed our check, as it did no better between like cases than predicting no change. On Si its +1/0 levels were on average 0.31 eV too low (28%), and its 0/−1 levels 0.13 eV too high (12%). On SiC those of a C adatom over a second-layer C, which may not be the measured centre, were 2.01 eV too high (62%). Against 46 measured levels of main-group defects in bulk crystals, placed in the middle of such stacks' channels, HSE06 gave a value for 43, and was 0.13 eV off on average (7% of the gap). That missed our marks, but beat predicting no change between like cases. Against 24 measured levels of transition metals placed likewise, HSE06 was 0.18 eV off on average (13% of the gap). That passed our check. Against 9 measured levels in insulators, which are less surely assigned, HSE06 gave a value for 7, and was 0.54 eV off on average (8% of the insulator's calculated gap), mostly too low. That missed our marks, but beat predicting no change between like cases. Against 36 measured valence offsets at insulators, HSE06 was 0.73 eV off on average (36% of their size), mostly too low. That missed our marks, but beat predicting no change between like cases. HSE06's isotropic hyperfine couplings were a median of 22% from 9 measured ones. That missed our marks, but beat predicting no change between like cases. A 4×4 k-mesh moved r²SCAN's formation energies of seven defects by up to 0.03 eV (about 1%) in a stack on Si that is 12 Å wide, and a Si vacancy's by 0.18 eV (about 5%) in one of 11 Å. The search for forms had one round unless the method says two, and it can miss a lower one, above all in a glass. After one round, a harder search put some charge over 0.1 eV lower in r²SCAN in 18 of 70 random defects, by 0.55 eV on average (19% of those formation energies) and up to 1.3. After two, a third round did so in 8 of 50 others, by 0.47 eV on average (23% of those formation energies) and up to 1.0. A state with fewer than two unpaired electrons had our DFT code's light search for lower electronic states, and its standard one lowered none of 180 such states. In 139 defects, VASP's r²SCAN levels on the same structures differed by 0.02 eV on average (0.8% of the first layer's HSE06 gap).", "notes": ["None of the other charges that were tried gave HSE06 a deep level in that range. This cell can't show a shallow level.", "In HSE06 the valence band of amorphous Al₂O₃ reaches into the gap of amorphous InGa₃Zn₂O₈, to 0.26 eV, so a level or a Fermi level under that lies in that band."], "conventions": "Edges, levels and orbitals count from each functional's own valence edge of amorphous InGa₃Zn₂O₈, where that layer comes nearest to the defect. A formation energy has the Fermi level there, and exchanges atoms with Si and α-Ga. A solid element has its r²SCAN structure, a dense k-mesh, and no spin unless it's Cr, Mn, Fe, Co or Ni. A hybrid's energy for a metal is a doubtful zero, as the program often warned there of an unstable state, and its search lowered Co and Ni by 0.1 to 0.3 eV an atom. Atoms keep their numbers in the clean stack. The near atoms' places count from the defect's centre, with z across the layers. Each is at its periodic image nearest that, so a bond may cross the cell's edge. An IAO charge is an atom's charge in our DFT code's intrinsic atomic orbitals.", "the_site_in_the_clean_stack_in_HSE06": {"atoms": [{"atom": "Ga14", "bonds_angstrom": ["O 1.817", "O 1.869", "O 1.892", "O 1.929"], "bond_angles_degrees": [89.9, 94.5, 99.4, 109.6, 129.8, 138.6], "iao_charge": 1.12}]}, "band_edges_eV": {"HSE06": {"amorphous InGa₃Zn₂O₈": {"valence": 0.0, "conduction": 2.86}, "amorphous Al₂O₃": {"valence": 0.26, "conduction": 5.7}}, "HISS": {"amorphous InGa₃Zn₂O₈": {"valence": 0.0, "conduction": 3.81}, "amorphous Al₂O₃": {"valence": 0.2, "conduction": 6.7}}, "TASK": {"amorphous InGa₃Zn₂O₈": {"valence": 0.0, "conduction": 2.71}, "amorphous Al₂O₃": {"valence": 0.15, "conduction": 6.27}}, "r²SCAN": {"amorphous InGa₃Zn₂O₈": {"valence": 0.0, "conduction": 1.71}, "amorphous Al₂O₃": {"valence": 0.19, "conduction": 4.57}}}, "lowest held charges as the Fermi level rises through the gap of amorphous InGa₃Zn₂O₈": {"HSE06": ["+1"], "HISS": ["+1"], "TASK": ["+1"], "r²SCAN": ["+1"]}, "charge_states": [{"charge": "+1", "formation_energy_eV": {"HSE06": -5.03, "HISS": -5.68, "r²SCAN": -4.07}, "in_HSE06": {"net_spin_moment_mu_B": 0, "atoms": [{"atom": "Si271", "bonds_angstrom": {"O264": 1.631, "O138": 1.648, "O84": 1.672, "O260": 1.693}, "bond_angles_degrees": [98.1, 100.9, 101.3, 107.2, 123.8, 128.0], "iao_charge": 1.73}], "new_bonds_angstrom": {"Ga3–O103": 2.13, "O84–Si271": 1.67, "O138–Si271": 1.65, "O260–Si271": 1.69, "O264–Si271": 1.63}, "largest_move_of_a_host_atom_angstrom": {"within 5 Å": 0.38, "beyond": 0.24}, "included_correction_for_periodic_images_eV": 0.07, "near_atoms_angstrom": {"Si271": [0.0, 0.0, 0.0], "O264": [-0.16, 1.61, 0.21], "O138": [-0.74, -0.96, -1.12], "O84": [1.58, -0.28, -0.45], "O260": [-0.69, -0.58, 1.43], "Zn59": [0.87, -1.91, -1.87], "O62": [0.85, -2.62, 1.21], "O115": [1.69, 0.01, 2.59], "Al178": [-0.22, 2.6, 1.68], "Al157": [0.03, 0.02, 3.19], "Al192": [-0.76, -2.42, 2.04], "Ga7": [3.07, 0.89, -0.68], "Al180": [-3.02, -0.7, 1.3], "O262": [-0.88, 1.56, 2.92], "O268": [-3.31, -0.73, -0.53], "Al182": [2.11, -1.72, 2.17], "Ga3": [-2.51, -1.77, -1.89]}}, "change of HSE06's formation energy in a cell of twice the area, eV": 0.02, "higher_forms_without_the_electronic_search": {"r²SCAN": [{"eV_higher": 0.29, "net_spin_moment_mu_B": 0, "new_bonds_angstrom": {"Zn47–O204": 2.03, "O84–Si271": 1.65, "O98–Al182": 1.95, "O115–Si271": 1.71, "O138–Al192": 1.87, "Al157–O230": 1.96, "Al192–O216": 1.86, "O260–Si271": 1.66, "O264–Si271": 1.6}, "broken_bonds_angstrom": {"Ga25–O106": 2.76, "Zn47–O226": 2.55, "O98–Al192": 3.16, "O115–Al146": 2.3, "Al179–O216": 3.04, "Al180–O230": 2.6, "Al192–O260": 2.57}}, {"eV_higher": 0.95, "net_spin_moment_mu_B": 0, "new_bonds_angstrom": {"Ga3–O103": 2.11, "Ga11–O264": 1.88, "Ga29–O261": 2.21, "Zn59–O266": 2.21, "O62–Si271": 1.69, "O84–Si271": 1.61, "O97–Al187": 2.06, "O138–Si271": 1.62, "Al150–O236": 2.24, "Al192–O230": 1.9, "O260–Si271": 1.66}, "broken_bonds_angstrom": {"Zn59–O84": 3.32, "O62–Al192": 2.9, "Al146–O213": 2.54, "Al157–O260": 2.58, "Al180–O230": 2.57}}]}}], "charges_tried_and_not_held": {"HSE06": {"0": "an electron lay in the stack's own empty states, wholly or in part"}, "r²SCAN": {"0": "an electron lay in the stack's own empty states, wholly or in part"}}, "agreement_of_the_functionals": {"formation_energies_of_one_sign": "1 of 1"}, "run_times": ["r²SCAN relaxation in our DFT code, 11 runs (270 atoms): 85 to 1,194 s each on 16 vCPUs (AMD EPYC, Intel Xeon).", "search of the defect's forms with the learned potential PET-MAD, 2 runs (270 atoms): 256 to 277 s each on 16 vCPUs (AMD EPYC).", "r²SCAN single point with a search for lower states in our DFT code, 2 runs (270 atoms): 137 to 577 s each on 16 vCPUs (AMD EPYC).", "r²SCAN rough single points on the proposed forms in our DFT code, 4 runs (270 atoms): 116 to 472 s each on 16 vCPUs (AMD EPYC, Intel Xeon).", "relaxations with a learned potential, and not DFT, 2 runs (270 atoms): 11 to 17 s each on one shared H100.", "HSE06 relaxation in our DFT code, 2 runs (270 to 540 atoms): 25 to 29 s each on one H200.", "HSE06 single point with a search for lower states in our DFT code, 2 runs (270 atoms): 588 to 1,268 s each on 32 vCPUs (AMD EPYC, Intel Xeon).", "HSE06 relaxation in our DFT code (270 atoms): 367 s on 16 vCPUs (AMD EPYC).", "HSE06 relaxation in our DFT code (270 atoms): 1,530 s on 32 vCPUs (Intel Xeon).", "HISS single point with a search for lower states in our DFT code (270 atoms): 55 s on one H100.", "HISS single point with a search for lower states in our DFT code (270 atoms): 559 s on 32 vCPUs (AMD EPYC).", "TASK single point with a search for lower states in our DFT code (270 atoms): 14 s on one H100.", "TASK single point with a search for lower states in our DFT code (270 atoms): 145 s on 16 vCPUs (AMD EPYC).", "r²SCAN relaxation in our DFT code (270 atoms): 13 s on one H100.", "HSE06 relaxation in our DFT code (540 atoms): 50 s on one H100."]}